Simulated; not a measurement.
{"formula": "CaAlSiO4(OH)", "space_group": "P2_12_12_1", "property": "electronic permittivity and Born charges", "method": {"name": "HSE06 perturbation theory, with the ions held, on the structure from r²SCAN", "program": "dft", "known_error": "In our tests of HSE06 on 19 crystals without moments, the electronic permittivity was typically 2% from the measured one, and at worst 35% too low, but no tested crystal was molecular or hydrogen-bonded."}, "notes": ["The indices and the reflectance, at normal incidence, hold well below the gap and above the vibrations, and the polarisability is by Clausius and Mossotti's relation. A single permittivity is a mean over directions, and the single index and the reflectance follow from the mean electronic permittivity. The principal indices are listed lowest first, and the birefringence is their spread.", "Tensors have x along a and y in the plane of a and b, and a Born tensor is that of the atom at its site's listed position, with a row for each direction of the field. An element's sites are numbered in the structure's order.", "The structure's stability wasn't tested in HSE06.", "The remaining notes are on the crystal's structure and ground state.", "The gap in r²SCAN is typically 20 to 30% too narrow, by our tests."], "values": {"electronic_permittivity": 2.93, "refractive_index": 1.71, "principal_refractive_indices": [1.697, 1.718, 1.719], "birefringence": 0.022, "reflectance_below_the_gap": 0.069, "electronic_polarisability_Å3_per_formula_unit": 7.98, "electronic_permittivity_tensor": [[2.88, 0, 0], [0, 2.96, 0], [0, 0, 2.95]], "born_charges_e": [{"site": "Ca", "mean": 2.4, "tensor": [[2.43, 0.04, -0.02], [0.06, 2.29, 0.02], [0, 0.06, 2.49]]}, {"site": "Al", "mean": 3.02, "tensor": [[3.06, 0.02, 0.32], [-0.18, 2.93, -0.01], [0.27, 0.14, 3.09]]}, {"site": "H", "mean": 0.85, "tensor": [[0.36, -0.16, -0.06], [-0.18, 1.53, 0.58], [-0.07, 0.54, 0.66]]}, {"site": "Si", "mean": 3.18, "tensor": [[3.02, 0.11, 0.04], [0.16, 3.17, -0.13], [0.09, -0.1, 3.35]]}, {"site": "O1", "mean": -1.78, "tensor": [[-1.61, 0.06, 0.04], [0.08, -2.03, -0.22], [0, -0.23, -1.69]]}, {"site": "O2", "mean": -1.97, "tensor": [[-1.66, 0.08, 0.05], [0.04, -2.38, -0.5], [0.02, -0.39, -1.85]]}, {"site": "O3", "mean": -1.94, "tensor": [[-1.53, -0.14, 0.07], [-0.15, -2.27, -0.42], [0.07, -0.38, -2.02]]}, {"site": "O4", "mean": -1.88, "tensor": [[-2.06, -0.08, -0.37], [-0.04, -1.62, -0.13], [-0.36, -0.15, -1.97]]}, {"site": "O5", "mean": -1.89, "tensor": [[-1.99, 0.04, 0.38], [0.06, -1.62, 0.04], [0.39, 0.11, -2.06]]}]}, "structure": {"cell": {"a": 5.68, "b": 7.048, "c": 8.529}, "sites": [["Ca", "4a", 0.0297, 0.1376, 0.3361], ["Al", "4a", 0.243, 0.2612, 0.9951], ["H", "4a", 0.0189, 0.9777, 0.0081], ["Si", "4a", 0.0124, 0.6192, 0.8099], ["O", "4a", 0.0046, 0.1039, 0.0652], ["O", "4a", 0.0101, 0.9286, 0.5715], ["O", "4a", 0.0726, 0.7878, 0.9316], ["O", "4a", 0.2322, 0.1475, 0.79], ["O", "4a", 0.2417, 0.6122, 0.6924]], "relaxed_in": "r²SCAN", "starting_structure": "a measured one from the Crystallography Open Database"}, "ground_state": {"method": "r²SCAN", "program": "dft", "energy_above_hull_meV_per_atom": 0, "magnetic_order": "none"}, "run_times": {"this_property": ["HSE06 single point (36 atoms, 8 k-points): 19 s on 16 vCPUs (AMD EPYC).", "HSE06 DFPT permittivity and Born charges with their ground state (36 atoms, 8 k-points, further k-points of its own for the field's response): 83 s on 16 vCPUs (AMD EPYC).", "Together these used 27 vCPU-minutes."]}}